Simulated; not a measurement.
{"material": "amorphous SiO₂/largely crystalline HfO₂ with an oxide layer of 50% Ba and 50% Sr", "family": "dipole layers between amorphous silica and largely crystalline hafnia", "design": {"dopant": "Ba", "codopant": "Sr", "share": 50}, "added_cations_1e14_per_cm2": {"Ba": 3.63, "Sr": 3.63}, "method": "Learned potentials made this structure. NEP89 quenched the two films, and PET-MAD relaxed them, and then, with every mass set to 25 u, melted the middle of the stack at 5000 K, held it at 3200 K for 4.5 ps, cooled it to 1400 K in 9 ps and then to 100 K, and relaxed it. r²SCAN at 500 eV (PAW, Γ point, dipole correction) then relaxed it for up to 12 steps, towards 0.12 eV/Å. Atoms tagged 0 stayed where the potentials put them, and those tagged 2 moved as one body. The undoped stacks' and crystalline oxides' values were calculated beforehand in the DFT code, with the same PAW files. A threshold shift is the vacuum step of a blank, which is the same stack with a layer of HfO₂, less this stack's.", "check_against_measurements": "This method missed its check: for six elements, differences between mean shifts were 0.32 V off, where 0.25 was allowed and predicting no change gives 0.44. That supports a large change's direction, and not its size. The other quantities are unchecked. No measured shift was compared for Ba. Measured with Sr alone, in other stacks: the most negative of five caps of unknown dose (Kirsch et al., Applied Physics Letters, 2008), whose shifts were 0.25 to 0.6 V in size (Sivasubramani et al., VLSI Symposium 2007).", "limits": "There is no silicon channel, gate metal or fixed charge, and the layer was put at the interface by hand. The potentials have no explicit long-range electrostatics. PET-MAD's energies favour large dipoles more than r²SCAN's do, so it probably exaggerates differences between layers. The slab's free faces can set its gap. The melt's height is fixed by an assumed volume for each oxide, which the added thickness mostly repeats.", "note": "This is one small glass. Its step scatters from glass to glass by 0.6 to 1.2 V, depending on the layer, so only the mean of many is a prediction. A state's shares are as the DFT code divides it among the atoms, and another division would give other shares.", "zero_of_the_shifts": "The blank only adds HfO₂ to HfO₂, which should shift nothing, yet its vacuum step lies 0.26 ± 0.05 V from that of the stack with no layer, for an unknown cause. So the zero of these shifts is unsure by about that much, and those from the blank were mostly more negative than the measured ones.", "threshold_shift_of_all_cells_V": {"mean": -1.174, "standard_error": 0.09, "cells": 127, "mean_from_the_stack_with_no_layer": -0.912}, "r2SCAN": {"vacuum_step_hafnia_less_silica_eV": 0.229, "slab_gap_eV": 3.905, "highest_filled_state_shares": {"Si": 0.0, "O": 0.94, "Hf": 0.05, "Sr": 0.0, "Ba": 0.01}, "lowest_empty_state_shares": {"Si": 0.22, "O": 0.72, "Hf": 0.01, "Sr": 0.02, "Ba": 0.03}, "threshold_shift_V": -2.007, "largest_force_left_eV_per_angstrom": 0.113, "dopants": {"Ba": {"effective_coordination_number": 6.09, "oxygen_bond_angstrom": 2.769, "share_of_its_oxygens_on_Si": 0.58, "share_of_its_oxygens_on_Hf": 0.47}, "Sr": {"effective_coordination_number": 5.43, "oxygen_bond_angstrom": 2.536, "share_of_its_oxygens_on_Si": 0.25, "share_of_its_oxygens_on_Hf": 0.85}}, "Si_O_Si_bridges": 44, "oxygens_on_one_Si": 8, "O_O_bonds": 0}, "structure_from_the_learned_potentials": {"cell_angstrom": [10.5, 10.5, 29.0], "elements": "Si O O Si O O O O O O O O O O Si O O O O Si O Si O Si O O O Si O O Si O Si Si O O O O O Si O O Si Si Si Si Si O O O O O O Si Si O O O Si Si Si Si O O O O O O Si Si O O O O O Hf O O Hf Hf O O O Hf Hf O Hf O Hf O O Hf O O O O O O O O O O Hf Hf O Hf O Hf Hf Hf O O Hf O O O O O O O O Hf O O O O O O Hf O O Hf O Hf Hf O Hf O Hf Hf Hf O O O Sr O Ba Ba O Sr O O O O Ba O O Sr Sr Ba", "tags": "0110000011001011011111110101001001100110111010111110011011000011000001101222211212122212221112222212212111211111211122111211212112221111222121221111111111111111", "positions_angstrom": [[5.218, 5.362, 7.792], [4.249, 5.066, 11.686], [8.432, 5.296, 9.97], [4.324, 3.213, 5.903], [1.137, 1.319, 5.718], [6.629, 0.207, 5.921], [0.399, 10.289, 7.873], [4.559, 6.758, 7.232], [3.067, 3.657, 9.732], [2.229, 1.697, 12.84], [2.836, 3.386, 5.261], [2.194, 7.564, 6.448], [0.907, 8.277, 9.756], [7.838, 1.337, 8.038], [2.169, 2.429, 9.121], [0.337, 5.575, 9.546], [4.456, 1.588, 6.031], [9.007, 9.237, 9.413], [5.124, 7.606, 11.222], [7.576, 4.359, 10.989], [5.367, 5.594, 9.383], [3.938, 10.252, 9.033], [2.904, 0.998, 8.989], [9.146, 3.53, 13.638], [0.028, 6.51, 5.3], [9.11, 9.502, 12.088], [10.154, 7.907, 7.454], [0.945, 6.784, 10.474], [5.563, 3.87, 5.026], [4.366, 4.037, 7.325], [1.202, 2.667, 12.016], [4.326, 9.26, 6.08], [7.028, 4.199, 5.728], [9.566, 4.821, 8.9], [0.452, 7.0, 11.973], [3.38, 8.829, 8.444], [7.637, 2.713, 5.937], [4.288, 10.015, 10.596], [4.218, 1.419, 14.637], [1.472, 2.885, 5.997], [6.68, 5.561, 11.642], [6.848, 9.531, 10.612], [5.475, 9.203, 11.395], [0.607, 7.782, 6.13], [2.876, 4.761, 10.893], [0.201, 0.11, 6.251], [8.408, 9.952, 10.741], [8.35, 2.68, 14.752], [10.333, 2.636, 12.846], [8.084, 3.628, 12.33], [5.607, 9.64, 12.901], [1.792, 2.91, 7.589], [9.182, 0.542, 5.94], [5.305, 6.051, 10.938], [8.229, 2.152, 9.365], [9.522, 5.233, 7.35], [7.056, 3.123, 10.035], [1.138, 2.186, 10.43], [10.381, 8.952, 8.686], [7.81, 1.194, 6.436], [5.103, 0.162, 6.473], [3.623, 8.076, 7.019], [9.462, 3.182, 9.005], [8.568, 1.077, 10.526], [5.194, 0.178, 8.08], [0.514, 9.245, 5.416], [6.644, 5.122, 7.023], [0.252, 3.848, 5.524], [9.777, 5.136, 5.762], [2.666, 1.796, 14.499], [1.812, 4.194, 11.991], [8.309, 4.967, 5.041], [8.877, 8.56, 18.609], [5.448, 8.485, 22.149], [5.449, 5.766, 21.964], [1.951, 7.02, 23.546], [1.95, 5.767, 21.964], [4.688, 8.468, 17.9], [9.063, 3.545, 19.432], [5.446, 1.765, 23.538], [7.243, 9.76, 20.317], [3.696, 0.472, 23.902], [3.279, 9.862, 20.259], [7.197, 9.602, 22.435], [0.198, 4.358, 22.452], [1.945, 3.24, 22.156], [3.654, 6.716, 17.463], [7.195, 2.912, 23.972], [8.945, 1.765, 23.54], [8.948, 3.243, 22.159], [10.056, 8.705, 15.387], [1.271, 9.406, 16.192], [6.114, 2.437, 17.239], [7.197, 8.166, 23.968], [1.941, 0.516, 21.951], [8.952, 5.771, 21.97], [8.945, 0.518, 21.951], [1.95, 8.487, 22.148], [8.93, 5.49, 18.828], [0.196, 2.911, 23.974], [5.446, 0.514, 21.95], [3.028, 2.161, 18.831], [3.698, 4.355, 22.445], [1.918, 8.558, 19.399], [3.224, 6.996, 19.627], [5.626, 5.448, 19.888], [3.699, 8.168, 23.967], [1.975, 5.349, 19.783], [8.998, 0.134, 19.478], [1.879, 0.978, 19.83], [5.156, 5.461, 18.009], [1.881, 7.897, 17.41], [5.449, 7.018, 23.547], [2.305, 3.25, 15.11], [6.875, 7.058, 19.879], [7.938, 1.846, 19.305], [7.195, 0.47, 23.907], [3.701, 5.723, 23.919], [0.607, 7.022, 19.887], [7.078, 8.015, 16.667], [0.019, 1.781, 19.576], [3.699, 9.603, 22.431], [7.11, 4.205, 20.305], [0.289, 4.306, 20.347], [7.199, 5.724, 23.925], [9.575, 0.394, 17.368], [8.949, 8.489, 22.157], [0.301, 9.714, 20.311], [9.076, 6.986, 19.918], [5.448, 3.239, 22.153], [0.206, 5.724, 23.928], [1.945, 1.765, 23.539], [3.884, 6.412, 15.582], [6.543, 8.596, 18.579], [7.859, 1.812, 16.861], [9.199, 3.217, 17.475], [0.2, 9.605, 22.433], [0.193, 0.47, 23.908], [8.951, 7.022, 23.553], [8.486, 9.374, 16.472], [7.198, 4.357, 22.45], [2.292, 8.704, 14.694], [3.696, 2.912, 23.968], [0.203, 8.168, 23.966], [6.492, 1.391, 13.589], [9.681, 4.981, 14.009], [4.883, 9.1, 15.31], [1.754, 5.824, 14.418], [7.543, 0.197, 15.348], [0.878, 2.363, 17.116], [3.79, 4.501, 20.364], [7.123, 10.431, 17.887], [1.682, 10.304, 18.128], [2.499, 6.266, 10.422], [8.626, 7.182, 13.271], [2.296, 5.08, 17.839], [1.636, 0.76, 15.283], [4.137, 3.536, 16.845], [5.558, 1.404, 19.579], [1.195, 9.614, 12.589]]}, "structure_after_r2SCAN": {"cell_angstrom": [10.5, 10.5, 29.0], "elements": "Si O O Si O O O O O O O O O O Si O O O O Si O Si O Si O O O Si O O Si O Si Si O O O O O Si O O Si Si Si Si Si O O O O O O Si Si O O O Si Si Si Si O O O O O O Si Si O O O O O Hf O O Hf Hf O O O Hf Hf O Hf O Hf O O Hf O O O O O O O O O O Hf Hf O Hf O Hf Hf Hf O O Hf O O O O O O O O Hf O O O O O O Hf O O Hf O Hf Hf O Hf O Hf Hf Hf O O O Sr O Ba Ba O Sr O O O O Ba O O Sr Sr Ba", "tags": "0110000011001011011111110101001001100110111010111110011011000011000001101222211212122212221112222212212111211111211122111211212112221111222121221111111111111111", "positions_angstrom": [[5.218, 5.362, 7.792], [4.194, 5.022, 11.668], [8.263, 5.388, 9.759], [4.324, 3.213, 5.903], [1.137, 1.319, 5.718], [6.629, 0.207, 5.921], [0.399, 10.289, 7.873], [4.559, 6.758, 7.232], [3.102, 3.59, 9.705], [2.417, 1.659, 12.491], [2.836, 3.386, 5.261], [2.194, 7.564, 6.448], [0.887, 8.258, 9.744], [7.838, 1.337, 8.038], [2.177, 2.396, 9.087], [0.26, 5.549, 9.582], [4.456, 1.588, 6.031], [8.993, 9.29, 9.321], [5.023, 7.555, 11.183], [7.587, 4.434, 10.882], [5.346, 5.55, 9.38], [3.939, 10.246, 9.028], [2.897, 0.969, 8.933], [9.358, 3.533, 13.47], [0.028, 6.51, 5.3], [8.897, 9.333, 11.995], [10.154, 7.907, 7.454], [0.948, 6.754, 10.457], [5.563, 3.87, 5.026], [4.366, 4.037, 7.325], [1.261, 2.616, 11.871], [4.326, 9.26, 6.08], [7.028, 4.199, 5.728], [9.509, 4.823, 8.891], [0.504, 6.976, 11.957], [3.38, 8.829, 8.444], [7.637, 2.713, 5.937], [4.272, 10.003, 10.584], [4.533, 1.47, 14.194], [1.472, 2.885, 5.997], [6.635, 5.51, 11.641], [6.751, 9.346, 10.289], [5.48, 9.123, 11.265], [0.607, 7.782, 6.13], [2.854, 4.727, 10.821], [0.201, 0.11, 6.251], [8.259, 9.831, 10.646], [8.372, 2.742, 14.446], [10.45, 2.461, 12.782], [8.459, 3.848, 12.081], [5.861, 9.61, 12.701], [1.792, 2.91, 7.589], [9.182, 0.542, 5.94], [5.259, 6.005, 10.941], [8.154, 2.132, 9.401], [9.522, 5.233, 7.35], [6.998, 3.124, 10.068], [1.071, 2.162, 10.295], [10.381, 8.952, 8.686], [7.81, 1.194, 6.436], [5.103, 0.162, 6.473], [3.623, 8.076, 7.019], [9.38, 3.187, 9.061], [8.35, 1.004, 10.562], [5.194, 0.178, 8.08], [0.514, 9.245, 5.416], [6.644, 5.122, 7.023], [0.252, 3.848, 5.524], [9.777, 5.136, 5.762], [2.964, 1.787, 14.09], [1.734, 4.179, 11.854], [8.309, 4.967, 5.041], [9.318, 8.413, 18.051], [5.901, 8.34, 21.581], [5.902, 5.621, 21.397], [2.404, 6.875, 22.978], [2.403, 5.622, 21.397], [5.178, 8.342, 17.46], [9.479, 3.414, 18.933], [5.899, 1.62, 22.97], [7.694, 9.602, 19.751], [4.149, 0.327, 23.335], [3.753, 9.76, 19.716], [7.65, 9.457, 21.867], [0.651, 4.212, 21.884], [2.398, 3.095, 21.588], [4.148, 6.628, 16.937], [7.647, 2.767, 23.404], [9.398, 1.62, 22.973], [9.4, 3.098, 21.592], [10.428, 8.612, 14.857], [1.586, 9.379, 15.817], [6.423, 2.252, 16.813], [7.65, 8.021, 23.4], [2.394, 0.371, 21.383], [9.405, 5.626, 21.403], [9.397, 0.373, 21.384], [2.403, 8.342, 21.58], [9.396, 5.358, 18.306], [0.648, 2.766, 23.406], [5.899, 0.369, 21.383], [3.379, 2.101, 18.296], [4.15, 4.21, 21.877], [2.407, 8.428, 18.899], [3.696, 6.859, 19.1], [6.069, 5.311, 19.329], [4.152, 8.023, 23.399], [2.432, 5.216, 19.224], [9.458, -0.005, 18.944], [2.3, 0.875, 19.311], [5.628, 5.338, 17.434], [2.334, 7.806, 16.887], [5.901, 6.873, 22.979], [2.612, 3.249, 14.674], [7.353, 6.896, 19.342], [8.363, 1.69, 18.74], [7.647, 0.325, 23.34], [4.154, 5.578, 23.352], [1.079, 6.886, 19.335], [7.532, 7.895, 16.026], [0.428, 1.642, 19.061], [4.152, 9.458, 21.863], [7.54, 4.053, 19.738], [0.756, 4.159, 19.768], [7.652, 5.578, 23.357], [10.067, 0.24, 16.834], [9.402, 8.344, 21.589], [0.751, 9.57, 19.749], [9.554, 6.85, 19.388], [5.901, 3.094, 21.585], [0.659, 5.579, 23.36], [2.397, 1.62, 22.971], [4.34, 6.482, 15.05], [7.054, 8.423, 18.05], [8.191, 1.726, 16.418], [9.579, 3.108, 16.972], [0.652, 9.46, 21.865], [0.646, 0.325, 23.34], [9.404, 6.877, 22.985], [8.864, 9.341, 15.914], [7.65, 4.212, 21.882], [2.599, 8.764, 14.283], [4.148, 2.767, 23.4], [0.656, 8.023, 23.399], [6.8, 1.354, 13.121], [9.992, 4.887, 13.972], [5.097, 9.327, 15.057], [1.968, 5.922, 14.29], [7.948, 0.202, 14.842], [1.292, 2.4, 16.668], [4.248, 4.36, 19.79], [7.552, 10.28, 17.34], [2.176, 10.198, 17.646], [2.489, 6.215, 10.291], [8.616, 6.97, 13.419], [2.737, 5.017, 17.254], [1.986, 0.75, 14.925], [4.552, 3.445, 16.289], [5.954, 1.24, 19.077], [1.035, 9.607, 12.468]]}, "run_times": ["melt and quench of 2 cells with the learned potential PET-MAD, 64 runs (160 atoms): 2,020 to 5,320 s each on 4 vCPUs (AMD EPYC, Intel Xeon).", "r²SCAN relaxation, 127 runs (160 atoms): 115 to 1,219 s each on 16 vCPUs (AMD EPYC, Intel Xeon).", "HSE06 single point, 4 runs (160 atoms): 393 to 486 s each on 16 vCPUs (AMD EPYC)."]}